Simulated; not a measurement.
{"material": "amorphous SiO₂/largely crystalline HfO₂ with an oxide layer of Ce, at 10.9×10¹⁴ cations/cm²", "family": "thinner and thicker dipole layers between amorphous silica and largely crystalline hafnia", "design": {"dopant": "Ce", "codopant": null, "share": 50, "cations": 12}, "added_cations_1e14_per_cm2": {"Ce": 10.88}, "method": "Learned potentials made this structure. NEP89 quenched the two films, and PET-MAD relaxed them, and then, with every mass set to 25 u, melted the middle of the stack at 5000 K, held it at 3200 K for 4.5 ps, cooled it to 1400 K in 9 ps and then to 100 K, and relaxed it. r²SCAN at 500 eV (PAW, Γ point, dipole correction) then relaxed it for up to 12 steps, towards 0.12 eV/Å. Atoms tagged 0 stayed where the potentials put them, and those tagged 2 moved as one body. The undoped stacks' and crystalline oxides' values were calculated beforehand in the DFT code, with the same PAW files. A threshold shift is the vacuum step of a blank, which is the same stack with a layer of HfO₂, less this stack's. The blank's layer has as many cations as this one. What HSE06 adds to the blank is taken from a blank with eight. No cell was tested for whether bonds still join the silica to the hafnia.", "check_against_measurements": "At this dose the method failed its check. With La, Al and Y, mean shifts from the blank were 0.37 V off, where predicting no shift gives 0.29, though the three came out in the measured order. From the stack with no layer, which wasn't the check's zero, they were 0.20 V off. The measured values were interpolated or scaled from other doses, and the other elements and quantities are unchecked at this one. No measured shift was compared for Ce.", "limits": "There is no silicon channel, gate metal or fixed charge, and the layer was put at the interface by hand. The potentials have no explicit long-range electrostatics. PET-MAD's energies favour large dipoles more than r²SCAN's do, so it probably exaggerates differences between layers. The slab's free faces can set its gap. The melt's height is fixed by an assumed volume for each oxide, which the added thickness mostly repeats.", "note": "This is one small glass. Its step scatters from glass to glass by 0.6 to 1.2 V, depending on the layer, so only the mean of many is a prediction. A state's shares are as the DFT code divides it among the atoms, and another division would give other shares.", "zero_of_the_shifts": "The blank only adds HfO₂ to HfO₂, which should shift nothing, yet its vacuum step lies 0.41 ± 0.05 V from that of the stack with no layer, for an unknown cause. So the zero of these shifts is unsure by about that much, and those from the blank were mostly more negative than the measured ones.", "threshold_shift_of_all_cells_V": {"mean": -0.742, "standard_error": 0.063, "cells": 125, "mean_from_the_stack_with_no_layer": -0.341}, "r2SCAN": {"vacuum_step_hafnia_less_silica_eV": -0.953, "slab_gap_eV": 1.25, "highest_filled_state_shares": {"Si": 0.0, "O": 0.72, "Hf": 0.01, "Ce": 0.27}, "lowest_empty_state_shares": {"Si": 0.0, "O": 0.03, "Hf": 0.0, "Ce": 0.97}, "threshold_shift_V": -0.501, "largest_force_left_eV_per_angstrom": 0.374, "dopants": {"Ce": {"effective_coordination_number": 4.9, "oxygen_bond_angstrom": 2.212, "share_of_its_oxygens_on_Si": 0.57, "share_of_its_oxygens_on_Hf": 0.29}}, "Si_O_Si_bridges": 36, "oxygens_on_one_Si": 24, "O_O_bonds": 0}, "structure_from_the_learned_potentials": {"cell_angstrom": [10.5, 10.5, 31.0], "elements": "Si O O O O Si O Si O O O O O O O O Si O O O O Si Si O Si Si Si Si O O O O O O O O O Si O O O Si Si O O O Si O Si Si Si Si O O Si O O O O O O O Si Si O O Si Si O Si O O O O O O O Hf O O O O O O Hf Hf Hf Hf Hf Hf Hf O O Hf Hf Hf Hf Hf Hf Hf Hf Hf Hf O O O O O Hf O O O Hf O O Hf O O O O O O O O O O O O O Hf O O Hf O O O O O Hf O O O O O Ce O O O O O O O Ce Ce Ce O O O O O Ce O O Ce Ce O Ce Ce O Ce O O O O Ce O O O Ce O", "tags": "000001100110010111111111100010001000000110111110011101001001010011111110221112121112121112222121111112212212211121221112221222122211222211122112111111111111111111111111111111111111", "positions_angstrom": [[9.438, 1.567, 7.411], [3.667, 6.087, 7.57], [10.252, 8.343, 5.79], [7.912, 2.169, 7.564], [0.241, 3.894, 8.692], [7.511, 4.177, 11.36], [6.017, 4.649, 14.622], [0.986, 3.529, 7.319], [6.335, 0.138, 7.325], [4.706, 6.148, 12.032], [7.17, 0.446, 11.362], [3.45, 8.221, 9.094], [4.907, 9.695, 5.433], [10.373, 0.53, 11.325], [9.073, 8.654, 8.29], [10.303, 1.839, 16.445], [0.627, 5.046, 12.611], [3.017, 8.202, 13.305], [10.273, 4.31, 13.789], [4.01, 1.021, 19.91], [2.354, 0.117, 12.555], [4.794, 5.184, 10.73], [5.93, 0.244, 10.307], [5.328, 2.201, 15.599], [9.823, 4.797, 9.679], [6.342, 1.71, 7.68], [2.511, 9.424, 8.504], [1.383, 8.343, 5.994], [5.606, 10.109, 16.17], [2.467, 2.821, 7.441], [5.47, 8.047, 7.374], [5.261, 2.635, 6.864], [2.014, 4.158, 12.576], [9.355, 0.16, 6.63], [1.267, 4.969, 6.644], [10.402, 2.577, 6.555], [9.43, 6.233, 9.03], [3.481, 10.419, 5.845], [10.253, 1.352, 8.805], [1.813, 10.364, 9.62], [5.244, 6.318, 9.56], [2.72, 5.62, 6.324], [3.833, 0.748, 12.476], [3.453, 4.321, 10.42], [5.935, 1.518, 9.265], [9.706, 9.29, 13.394], [8.746, 2.049, 16.924], [7.583, 8.795, 6.045], [6.082, 9.27, 6.51], [2.685, 3.246, 11.393], [5.757, 0.75, 14.994], [9.522, 7.767, 9.58], [2.229, 6.995, 5.56], [6.074, 9.182, 9.888], [9.071, 9.065, 6.701], [2.196, 9.582, 5.275], [0.41, 8.108, 10.34], [1.453, 8.596, 7.6], [3.56, 4.339, 5.657], [5.986, 4.098, 10.815], [3.37, 10.364, 7.486], [8.377, 7.921, 10.718], [4.518, 7.212, 8.383], [3.714, 2.834, 6.344], [4.524, 0.218, 11.11], [2.145, 7.34, 18.182], [5.132, 3.797, 15.704], [8.68, 8.298, 14.212], [7.994, 3.18, 16.01], [0.746, 1.049, 10.07], [3.72, 2.361, 12.25], [3.457, 1.497, 5.414], [0.256, 9.969, 23.698], [3.761, 2.196, 23.907], [3.727, 8.772, 20.119], [9.178, 8.191, 18.258], [7.112, 3.71, 20.095], [7.259, 0.723, 25.287], [5.483, 3.578, 22.105], [7.255, 9.969, 23.7], [1.946, 0.88, 21.393], [5.474, 4.364, 17.228], [2.056, 3.65, 22.116], [5.507, 7.13, 25.718], [7.272, 5.048, 21.619], [3.759, 0.722, 25.286], [8.947, 2.321, 20.397], [7.24, 10.214, 21.582], [2.0, 7.523, 20.276], [2.007, 8.56, 24.183], [9.008, 3.314, 24.203], [9.006, 4.688, 25.672], [2.009, 1.873, 25.722], [9.085, 7.555, 20.316], [5.508, 8.56, 24.183], [0.25, 10.246, 21.569], [2.141, 2.159, 19.692], [5.492, 2.26, 20.547], [5.483, 7.594, 20.267], [3.714, 4.869, 21.575], [3.712, 10.218, 21.537], [7.257, 5.98, 25.297], [3.757, 5.98, 25.297], [5.525, 8.82, 21.992], [9.007, 7.129, 25.718], [5.506, 9.934, 25.65], [2.881, 0.314, 15.694], [2.005, 4.688, 25.672], [5.509, 3.312, 24.204], [7.185, 1.171, 20.119], [0.22, 6.299, 19.965], [0.912, 8.962, 16.556], [0.257, 5.979, 25.296], [3.777, 3.475, 20.09], [3.756, 4.72, 23.718], [0.258, 0.723, 25.286], [8.998, 0.845, 21.893], [5.474, 0.839, 21.975], [8.999, 8.808, 21.965], [0.256, 4.721, 23.716], [5.507, 4.688, 25.671], [7.258, 4.722, 23.717], [1.995, 8.863, 22.042], [0.258, 2.198, 23.907], [9.01, 9.932, 25.651], [2.006, 7.129, 25.716], [3.584, 4.286, 15.478], [3.758, 7.444, 23.901], [0.257, 7.443, 23.899], [9.008, 8.559, 24.183], [5.52, 6.099, 21.7], [8.959, 3.586, 22.028], [2.01, 3.312, 24.203], [9.009, 1.872, 25.725], [7.257, 7.443, 23.9], [7.26, 2.198, 23.908], [0.352, 3.338, 20.212], [8.758, 2.844, 18.369], [0.335, 4.857, 21.55], [5.51, 1.872, 25.725], [2.009, 9.935, 25.651], [5.403, 7.745, 18.169], [7.702, 6.377, 16.757], [3.753, 9.968, 23.698], [10.497, 10.288, 17.907], [7.296, 0.793, 14.418], [7.198, 8.88, 19.986], [1.143, 6.538, 12.951], [0.059, 4.997, 11.104], [9.963, 4.921, 16.928], [1.954, 0.6, 18.324], [1.646, 2.346, 10.527], [1.212, 3.658, 16.142], [1.173, 8.88, 12.228], [3.26, 6.363, 14.004], [7.381, 6.322, 19.83], [7.644, 5.597, 12.164], [9.02, 6.085, 21.795], [0.366, 8.873, 20.064], [2.043, 6.11, 21.723], [3.618, 5.952, 17.558], [8.452, 4.008, 10.038], [3.802, 6.202, 19.853], [6.514, 7.771, 11.503], [3.291, 9.528, 16.893], [4.817, 0.426, 13.706], [8.585, 0.898, 12.759], [10.391, 6.959, 16.664], [8.547, 8.83, 15.736], [7.151, 8.812, 17.367], [3.923, 7.268, 15.889], [10.301, 0.884, 19.781], [1.63, 5.849, 15.852], [7.245, 8.283, 13.436], [8.134, 4.819, 14.334], [2.076, 3.513, 17.94], [9.279, 6.797, 14.464], [8.28, 0.533, 17.33], [7.626, 4.793, 17.963], [7.946, 3.097, 12.508]]}, "structure_after_r2SCAN": {"cell_angstrom": [10.5, 10.5, 31.0], "elements": "Si O O O O Si O Si O O O O O O O O Si O O O O Si Si O Si Si Si Si O O O O O O O O O Si O O O Si Si O O O Si O Si Si Si Si O O Si O O O O O O O Si Si O O Si Si O Si O O O O O O O Hf O O O O O O Hf Hf Hf Hf Hf Hf Hf O O Hf Hf Hf Hf Hf Hf Hf Hf Hf Hf O O O O O Hf O O O Hf O O Hf O O O O O O O O O O O O O Hf O O Hf O O O O O Hf O O O O O Ce O O O O O O O Ce Ce Ce O O O O O Ce O O Ce Ce O Ce Ce O Ce O O O O Ce O O O Ce O", "tags": "000001100110010111111111100010001000000110111110011101001001010011111110221112121112121112222121111112212212211121221112221222122211222211122112111111111111111111111111111111111111", "positions_angstrom": [[9.438, 1.567, 7.411], [3.667, 6.087, 7.57], [10.252, 8.343, 5.79], [7.912, 2.169, 7.564], [0.241, 3.894, 8.692], [7.45, 4.228, 11.269], [5.72, 4.867, 14.348], [0.986, 3.529, 7.319], [6.335, 0.138, 7.325], [4.7, 6.231, 11.964], [7.094, 0.441, 11.38], [3.45, 8.221, 9.094], [4.907, 9.695, 5.433], [10.358, 0.658, 11.291], [9.073, 8.654, 8.29], [9.979, 2.112, 15.927], [0.604, 5.071, 12.56], [3.034, 8.271, 13.179], [10.191, 4.462, 13.762], [3.775, 1.504, 19.571], [2.284, 0.233, 12.484], [4.769, 5.236, 10.694], [5.903, 0.282, 10.276], [5.208, 2.332, 15.313], [9.787, 4.784, 9.644], [6.342, 1.71, 7.68], [2.511, 9.424, 8.504], [1.383, 8.343, 5.994], [5.54, 10.27, 15.96], [2.467, 2.821, 7.441], [5.47, 8.047, 7.374], [5.261, 2.635, 6.864], [1.924, 4.078, 12.564], [9.355, 0.16, 6.63], [1.267, 4.969, 6.644], [10.402, 2.577, 6.555], [9.43, 6.233, 9.03], [3.481, 10.419, 5.845], [10.253, 1.352, 8.805], [1.803, 10.355, 9.624], [5.275, 6.334, 9.531], [2.72, 5.62, 6.324], [3.78, 0.793, 12.338], [3.382, 4.441, 10.413], [5.934, 1.559, 9.259], [9.612, 9.461, 13.18], [8.472, 2.343, 16.559], [7.583, 8.795, 6.045], [6.082, 9.27, 6.51], [2.667, 3.287, 11.336], [5.694, 0.884, 14.774], [9.518, 7.768, 9.57], [2.229, 6.995, 5.56], [6.084, 9.233, 9.812], [9.071, 9.065, 6.701], [2.196, 9.582, 5.275], [0.415, 8.117, 10.297], [1.453, 8.596, 7.6], [3.56, 4.339, 5.657], [5.914, 4.106, 10.77], [3.37, 10.364, 7.486], [8.385, 7.969, 10.713], [4.518, 7.212, 8.383], [3.714, 2.834, 6.344], [4.441, 0.209, 10.977], [1.938, 7.405, 17.897], [5.008, 3.923, 15.47], [8.68, 8.467, 14.075], [7.69, 3.485, 15.702], [0.772, 1.081, 10.037], [3.762, 2.413, 12.128], [3.457, 1.497, 5.414], [0.072, 10.37, 23.313], [3.576, 2.596, 23.521], [3.487, 9.224, 19.642], [8.978, 8.247, 17.945], [6.98, 4.07, 19.719], [7.075, 1.124, 24.902], [5.306, 3.978, 21.705], [7.071, 10.37, 23.315], [1.697, 1.259, 20.971], [5.36, 4.455, 17.008], [1.933, 3.982, 21.617], [5.323, 7.531, 25.333], [7.087, 5.423, 21.26], [3.574, 1.123, 24.901], [8.74, 2.659, 20.048], [7.056, 10.619, 21.22], [1.816, 7.873, 19.946], [1.823, 8.962, 23.798], [8.824, 3.715, 23.817], [8.822, 5.089, 25.287], [1.825, 2.274, 25.337], [8.905, 7.913, 20.0], [5.324, 8.961, 23.797], [0.031, 10.6, 21.181], [2.004, 2.749, 19.453], [5.324, 2.649, 20.157], [5.313, 8.001, 19.928], [3.581, 5.309, 21.231], [3.488, 10.629, 21.137], [7.073, 6.381, 24.912], [3.573, 6.381, 24.912], [5.299, 9.24, 21.579], [8.823, 7.53, 25.333], [5.322, 10.335, 25.264], [2.881, 0.24, 15.631], [1.821, 5.089, 25.286], [5.324, 3.713, 23.818], [6.972, 1.529, 19.733], [0.027, 6.607, 19.644], [0.897, 9.192, 16.437], [0.073, 6.38, 24.911], [3.711, 4.033, 19.6], [3.571, 5.121, 23.332], [0.074, 1.124, 24.901], [8.784, 1.265, 21.59], [5.274, 1.242, 21.586], [8.841, 9.213, 21.604], [0.072, 5.122, 23.331], [5.323, 5.089, 25.286], [7.074, 5.123, 23.331], [1.824, 9.255, 21.654], [0.074, 2.599, 23.522], [8.826, 10.334, 25.266], [1.822, 7.53, 25.331], [3.413, 4.322, 15.358], [3.574, 7.844, 23.516], [0.072, 7.844, 23.514], [8.824, 8.96, 23.798], [5.376, 6.524, 21.393], [8.774, 3.987, 21.654], [1.825, 3.713, 23.818], [8.824, 2.273, 25.339], [7.073, 7.844, 23.515], [7.075, 2.599, 23.523], [0.105, 3.654, 19.859], [8.615, 3.133, 17.987], [0.128, 5.213, 21.187], [5.326, 2.273, 25.34], [1.824, 10.336, 25.266], [5.304, 8.263, 17.864], [7.397, 6.427, 16.107], [3.569, 10.369, 23.313], [10.438, 10.757, 17.505], [7.248, 0.921, 14.271], [7.096, 9.242, 19.661], [1.227, 6.544, 12.776], [-0.019, 4.948, 11.09], [9.753, 5.18, 16.601], [1.595, 1.413, 17.967], [1.685, 2.378, 10.43], [0.898, 3.919, 15.812], [1.208, 8.886, 12.176], [3.33, 6.373, 13.918], [7.161, 6.676, 19.465], [7.568, 5.684, 12.008], [8.815, 6.482, 21.462], [0.205, 9.19, 19.662], [1.852, 6.476, 21.396], [3.33, 5.749, 17.472], [8.382, 4.027, 9.947], [3.674, 6.651, 19.589], [6.485, 7.87, 11.436], [3.371, 9.396, 16.745], [4.793, 0.419, 13.522], [8.625, 1.083, 12.655], [10.417, 7.26, 16.51], [8.666, 9.048, 15.578], [7.099, 9.191, 17.134], [3.831, 7.214, 15.814], [9.87, 1.062, 19.424], [1.527, 5.962, 15.577], [7.194, 8.229, 13.45], [7.947, 5.239, 14.23], [1.868, 4.161, 17.739], [9.414, 7.02, 14.255], [8.033, 0.842, 17.004], [7.479, 5.125, 17.678], [7.899, 3.189, 12.426]]}, "run_times": ["melt and quench of 2 cells with the learned potential PET-MAD, 64 runs (180 atoms): 2,544 to 5,465 s each on 4 vCPUs (AMD EPYC, Intel Xeon).", "r²SCAN relaxation, 127 runs (180 atoms): 558 to 12,392 s each on 16 vCPUs (AMD EPYC, Intel Xeon).", "HSE06 single point, 4 runs (180 atoms): 775 to 987 s each on 16 vCPUs (AMD EPYC, Intel Xeon)."]}